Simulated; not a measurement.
{"property": "adsorption energy", "adsorbate": "AlMe3", "adsorbate_name": "trimethylaluminium", "adsorbate_formula": "C3H9Al", "surface": "bare Cu₂O(111)", "series": ["Adsorption of the methylaluminium chlorides on bare Cu₂O(111), changing the number of Cl", "Adsorption of compounds of Al on bare Cu₂O(111), changing the ligands", "Adsorption of the compounds MMe3 on bare Cu₂O(111), changing the central atom M", "Adsorption of AlMe3 on bare oxides, changing the oxide"], "definition": "The energy of the slab with one adsorbate, less those of the relaxed clean slab and the free adsorbate, so that a negative one means binding. It has no zero-point, thermal or spin–orbit term.", "method": "Plane-wave PAW DFT, with a dipole correction and Gaussian smearing of 0.01 eV, extrapolated to none. r²SCAN+rVV10 relaxed the slabs at a cutoff of 570 eV with the Γ point. rev-vdW-DF2, RPBE-D3, HSE06-D3 and ωB97M-V are self-consistent single points on those structures, at 510 eV (570 for ωB97M-V). D3 is the dftd3 library's, with zero damping for RPBE and Becke–Johnson damping for HSE06. The free adsorbate is in a box, at Γ, relaxed from a conformer that the learned potential OrbMol chose. The DFT code's cutoffs are the middle of a smooth edge, and its single points have its search for lower electronic states. The slab's runs have no spin, and that with the adsorbate was tested for a magnetic state.", "slab": "The slab was cut from the bulk crystal, with 4 trilayers, of which the lowest 2 are held. Its back is bare and relaxed. Its cell has 32 O and 64 Cu, and one adsorbate on one side, which is 0.81 per nm².", "search": "The learned potential PET-MAD with D3 and another learned potential proposed poses from 240 starts and 48 further moves. DFT took a few steps in 11 trials, and went on to relax 4. The search was for the whole molecule, and didn't look for its reactions, whose products may lie much lower. Starts were put in contact, so a barrier may lie between the gas and a structure here.", "known_errors": "Against 25 measured energies of small molecules on bare MgO, TiO₂ and ZnO, r²SCAN+rVV10 passed our check. It missed them by 0.12 eV on average (20% of their mean), always binding too strongly, and changes between like cases by 0.08 eV (23%). The other methods' errors in the energies were 9% in rev-vdW-DF2, 17% in RPBE-D3, 24% in HSE06-D3 and 19% in ωB97M-V. None of those adsorbates had Al, so this case counts as unchecked. In 76 adsorptions of molecules on silicon and, less often, its oxide and nitride, mostly weak ones, the mean differences from our values corrected to CCSD(T) were 8% (0.05 eV) for r²SCAN+rVV10, 10% for rev-vdW-DF2, 12% for ωB97M-V, 15% for RPBE-D3 and 17% for HSE06-D3. In 70 random cases, two searches that were at least as thorough as this one differed by over 0.05 eV in five (by up to 1.2 eV, or about 50%), and in a sixth only one of them found a minimum with the molecule whole. So a lower structure is missed in a few per cent or more. In 25 cases, 1.3 to 2 times the area moved the energy by 0.02 eV on average (1%), and 0.19 at most. In 27 cases on nine crystalline faces, a slab half as thick again moved it by 0.01 eV on average (1%) and 0.08 at most, but on rutile TiO₂(110) the thickness moved it by up to 0.3 eV (12%).", "notes": ["This is the stoichiometric face, whose singly bonded Cu have sunk sideways, 1.6 Å from their sites, and move easily. A face without them may be more stable, and wasn't tried.", "The energies count from a single molecule, but its vapour can be largely dimers or larger clusters, from which it would bind less strongly.", "Relaxed again without the adsorbate, the slab ended 0.12 eV below its first form in r²SCAN+rVV10, and the energies count from that lower one. The search was then made again on the lowered slab, and its counts are of that second one."], "adsorption_energy_eV": {"r²SCAN+rVV10": -2.42, "rev-vdW-DF2": -2.08, "RPBE-D3": -2.35, "HSE06-D3": -2.68, "ωB97M-V": -2.63}, "agreement": "The 5 functionals agree on the sign. They span 0.60 eV, or 25% of r²SCAN+rVV10's value.", "the_same_from_half_of_Al2Me6_eV": {"r²SCAN+rVV10": -1.86, "rev-vdW-DF2": -1.63, "RPBE-D3": -1.94, "HSE06-D3": -2.16, "ωB97M-V": -2.14}, "lower_product_from_another_start": {"about": "So in r²SCAN+rVV10 the whole adsorbate is at best metastable. The barrier to this wasn't calculated and may be high, and other products may lie lower.", "binding": "It is split into CH3Al (bonded to the surface's O), CH3 (bonded to the surface's O) and CH3CuO (with CuO from the slab, with no bond to the surface). Within the adsorbate 2 Al–C bonds opened. Within the slab 6 Cu–O bonds opened and 2 Cu–O bonds formed.", "energy_from_the_same_zero_eV": {"r²SCAN+rVV10": -4.03, "rev-vdW-DF2": -3.88, "RPBE-D3": -4.67, "HSE06-D3": -4.22, "ωB97M-V": -3.54}}, "log10_of_the_desorption_rate_per_s": {"about": "Only an estimate, which takes the binding energy for the barrier. Its prefactor of 1e16 per second is assumed, and could be off by two or three powers of ten. Each 0.1 eV of error in the energy is about another, and r²SCAN+rVV10 mostly binds too strongly, so the true rate is probably higher, and may lie outside the range. A reaction may come first.", "150 °C": {"r²SCAN+rVV10": -13, "range_over_the_functionals": [-16, -9]}, "300 °C": {"r²SCAN+rVV10": -5, "range_over_the_functionals": [-8, -2]}}, "in_r²SCAN+rVV10": {"geometry": {"about": "A bond here is a distance within 0.4 Å of the sum of two covalent radii, or 0.3 Å with H.", "binding": "1 of its C is bonded to 1 Cu of the surface; its Al is bonded to 1 Cu and 1 O of the surface.", "bonds_to_the_surface": {"adsorbate C (which had bonds to 1 Al and 3 H) to surface Cu (which had bonds to 1 O)": {"ang": [1.94], "bond_index_ICOBI": [0.41]}, "adsorbate Al (which had bonds to 3 C) to surface O (which had bonds to 3 Cu)": {"ang": [1.86], "bond_index_ICOBI": [0.52]}, "adsorbate Al (which had bonds to 3 C) to surface Cu (which had bonds to 1 O)": {"ang": [2.66], "bond_index_ICOBI": [0.18]}}, "height_of_its_lowest_Al_over_the_outermost_O_ang": 1.52, "its_most_changed_bonds_free_and_adsorbed_ang": {"Al–C": [[1.953, 2.261], [1.953, 1.968], [1.953, 1.962]], "C–H": [[1.092, 1.102], [1.095, 1.101], [1.092, 1.096], [1.092, 1.096]]}, "angles_free_and_adsorbed_deg": {"at its bonded Al": [[120.0, 120.0, 120.0], [99.1, 103.2, 124.0]]}, "largest_move_in_the_slab_but_for_H_ang": {"Cu": 1.2}, "shortest_distance_to_its_periodic_images_ang": 6.84}, "parts_of_the_energy_eV": {"straining_the_slab": 0.69, "straining_the_adsorbate": 1.69, "joining_the_two_in_those_shapes": -4.8}, "rVV10's_term_within_the_whole_eV": -0.41, "bader_charges_e": {"net_on_the_adsorbate's_atoms": 0.33, "at_its_closest_bonds_before_and_after": {"adsorbate C (which had bonds to 1 Al and 3 H)": [-0.75, -0.57], "surface O (which had bonds to 3 Cu)": [-1.07, -1.33], "adsorbate Al (which had bonds to 3 C)": [2.35, 2.41], "surface Cu (which had bonds to 1 O)": [0.33, 0.41]}}, "dipole_of_the_free_adsorbate_debye": 0.0, "shift_of_the_vacuum_level_on_adsorption_eV": -0.03, "other_relaxed_structures": [{"binding": "2 of its C are each bonded to 1 Cu of the surface; its Al is bonded to 1 O of the surface; 2 of its H are each bonded to 1 Cu of the surface.", "closest_bonds": ["adsorbate C (which had bonds to 1 Al and 3 H) to surface Cu (which had bonds to 1 O), 2.01 Å", "adsorbate Al (which had bonds to 3 C) to surface O (which had bonds to 3 Cu), 1.82 Å"], "energy_from_the_same_zero_eV": -2.21}], "structure": {"about": "In Å, from the slab's nearest atom, with z along the outward normal.", "cell_ang": [[11.965, 0.0, 0.0], [-5.982, 10.362, 0.0], [0.0, 0.0, 30.0]], "adsorbate": ["Al -0.16 -0.95 1.59", "C -0.50 -3.19 1.60", "H 0.08 -4.12 1.53", "H -1.55 -3.44 1.75", "H -0.13 -2.79 2.56", "C 1.59 -0.77 2.47", "H 2.36 -1.45 2.09", "H 1.52 -0.96 3.55", "H 2.00 0.25 2.37", "C -1.85 -0.38 2.39", "H -1.97 0.71 2.36", "H -2.74 -0.81 1.91", "H -1.91 -0.66 3.45"], "nearest_atoms_of_the_slab": ["O 0.00 0.00 0.00", "Cu -0.28 -2.82 -0.29", "O -3.46 -4.42 -0.03", "Cu 1.60 -0.71 -0.62", "Cu 1.34 -5.61 -0.56", "Cu -1.66 -0.34 -0.80", "O -3.42 -0.90 -0.96", "Cu -1.96 -5.21 -0.67", "Cu -3.47 -2.73 -0.66", "O 3.16 -1.63 -0.97", "O -0.39 -6.14 -0.94", "O 2.93 -5.10 0.11", "Cu -4.91 0.07 -0.51", "Cu 3.12 -3.43 -0.57", "Cu 4.37 -0.35 -0.47", "Cu 0.17 1.74 -0.60", "Cu 2.80 1.39 -0.96", "O -0.07 -2.84 -2.15"]}}, "orbital_levels_from_the_vacuum_eV": {"about": "A thin slab's edges differ from a thick crystal's, and may be those of either face. An empty level within 1.2 eV of the vacuum is left out.", "r²SCAN+rVV10": {"free_adsorbate": {"highest_filled": -6.51}, "clean_slab_on_the_mesh": {"highest_filled": -5.03, "lowest_empty": -4.17}, "with_the_adsorbate_on_the_mesh": {"highest_filled": -4.99, "lowest_empty": -4.12, "shares_of_those_on_the_adsorbate": [0.0, 0.01]}}, "HSE06": {"free_adsorbate": {"highest_filled": -7.15}, "clean_slab_on_the_mesh": {"highest_filled": -5.62, "lowest_empty": -3.61}, "with_the_adsorbate_on_the_mesh": {"highest_filled": -5.64, "lowest_empty": -3.67, "shares_of_those_on_the_adsorbate": [0.0, 0.02]}}}, "runs_below": "They are those on the slab with its adsorbate, and any that ran out of memory. The references' had like inputs, and are left out with their warnings. The first steps were stopped after six on purpose, which the DFT code can call a failure.", "run_times": ["relaxations with a learned potential, and not DFT, 2 runs (109 atoms): 33 to 54 s each on one shared H100.", "search for poses with the learned potential PET-MAD-S 1.6.0 and D3, 2 runs (109 atoms): 921 to 989 s each on 16 vCPUs (Intel Xeon).", "r²SCAN+rVV10 first steps from several poses in the DFT code, 8 runs (109 atoms): 128 to 538 s each on 8 vCPUs (AMD EPYC).", "r²SCAN+rVV10 relaxation, 9 runs (109 atoms): 77 to 366 s each on 8 vCPUs (AMD EPYC).", "r²SCAN+rVV10 single point, 6 runs (109 atoms): 256 to 580 s each on 8 vCPUs (AMD EPYC).", "run in the DFT code that needed more memory, 2 runs: 50 to 183 s each on 8 vCPUs (AMD EPYC).", "r²SCAN+rVV10 single point (109 atoms): 176 s on 16 vCPUs (AMD EPYC).", "rev-vdW-DF2 and RPBE single points, 2 runs (109 atoms): 57 to 71 s each on 8 vCPUs (AMD EPYC).", "HSE06 single point, 2 runs (109 atoms): 16 s each on one H200.", "ωB97M-V single point, 2 runs (109 atoms): 31 to 32 s each on one H200."]}